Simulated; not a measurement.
{"formula": "GeO2", "space_group": "P2_1/c", "property": "electric field gradients and quadrupole couplings", "method": {"name": "r²SCAN", "program": "dft", "known_error": "In our tests on 74 crystals, 83 quadrupole couplings of various elements lay typically 10% from the measured ones, and within 25% four times in five, though small ones can be far off."}, "notes": ["The gradients are for atoms at rest. Vzz is the tensor's principal value of largest size. A coupling is the size of eQVzz/h, for the isotope's tabulated quadrupole moment Q (Stone, IAEA, INDC(NDS)-0833, 2021). A site's number counts its element's sites in the structure's order.", "The remaining notes are on the crystal's structure and ground state.", "The gap in r²SCAN is typically 20 to 30% too narrow, by our tests."], "caution": "Some of these results are doubtful; see the notes after them.", "structure": {"cell": {"a": 7.348, "b": 4.32, "c": 5.321, "beta": 101.96}, "sites": [["Ge", "2a", 0, 0, 0], ["Ge", "4e", 0.3347, 0.0033, 0.7943], ["O", "4e", 0.1111, 0.7157, 0.2648], ["O", "4e", 0.2221, 0.2291, 0.0345], ["O", "4e", 0.4463, 0.7332, 0.5972]], "relaxed_in": "r²SCAN", "starting_structure": "a calculated one from the Open Quantum Materials Database"}, "values": {"sites": {"Ge1": {"Vzz_1e21_V_per_m2": -3.25, "asymmetry": 0.95, "isotope": "73Ge", "quadrupole_coupling_size_MHz": 15.4, "highest_NQR_line_MHz": 2.37}, "Ge2": {"Vzz_1e21_V_per_m2": -2.11, "asymmetry": 0.83, "isotope": "73Ge", "quadrupole_coupling_size_MHz": 9.98, "highest_NQR_line_MHz": 1.57}, "O1": {"Vzz_1e21_V_per_m2": -13.1, "asymmetry": 0.11, "Vzz_axis": "at 85° to its shortest bond (to Ge)", "isotope": "17O", "quadrupole_coupling_size_MHz": 8.08, "highest_NQR_line_MHz": 2.42}, "O2": {"Vzz_1e21_V_per_m2": -13.1, "asymmetry": 0.4, "Vzz_axis": "at 85° to its shortest bond (to Ge)", "isotope": "17O", "quadrupole_coupling_size_MHz": 8.09, "highest_NQR_line_MHz": 2.36}, "O3": {"Vzz_1e21_V_per_m2": -13.2, "asymmetry": 0.4, "Vzz_axis": "at 84° to its shortest bond (to Ge)", "isotope": "17O", "quadrupole_coupling_size_MHz": 8.16, "highest_NQR_line_MHz": 2.38}}}, "ground_state": {"method": "r²SCAN", "program": "dft", "energy_above_hull_meV_per_atom": 29, "magnetic_order": "none"}, "notes_on_the_results": {"notes": ["By Löwdin's projections, O1's p orbital along the axis of Vzz holds 1.89 electrons, and the two across it 1.58 each on average; O2's p orbital along the axis of Vzz holds 1.89 electrons, and the two across it 1.58 each on average; O3's p orbital along the axis of Vzz holds 1.88 electrons, and the two across it 1.58 each on average. These counts move charge from anions to cations, so they compare only between sites with like neighbours, and to about 0.03 electron. In our tests such counts followed large changes of a gradient, but not always those of about 10%.", "Where the asymmetry is near 1, Vzz's sign and axis say little.", "The remaining notes are on the crystal's structure and ground state.", "The crystal lies 29 meV per atom above another structure of this formula, one from the Materials Project in space group P4_2/mnm."]}, "run_times": {"this_property": ["r²SCAN single point with electric field gradients (18 atoms, 240 k-points): 11 s on 16 vCPUs (AMD EPYC).", "r²SCAN single point (18 atoms, 240 k-points): 9 s on 16 vCPUs (AMD EPYC).", "Together these used 5.3 vCPU-minutes."]}}